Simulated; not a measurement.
{"formula": "Sm2O3", "space_group": "C2/m", "property": "the band gap in LAK, TASK, mTASK or HLE17, semilocal stand-ins for a hybrid", "method": {"name": "a meta-GGA made for gaps, starting from the crystal as relaxed in r²SCAN", "program": "VASP 6.6.1", "settings": {"functional": "TASK"}, "run_in": "TASK", "in_general": "Each meta-GGA is self-consistent on the ground state's structure and magnetic order, without spin–orbit coupling. In our tests against measured gaps, mean errors for s–p semiconductors and wide-gap insulators were: TASK +0.1 and −0.5 eV, mTASK +0.4 and +0.5, LAK −0.2 and −2.4, HLE17 −0.3 and −1.7, and r²SCAN −0.6 and −2.5. All were low for oxides with empty d shells, and TASK averaged −0.7 in oxides and fluorides. VASP gives the levels, and our own scripts find the band edges. Any check in GPAW calls Libxc through a wrapper of our own for LAK and HLE17, and makes some of its PAW files afresh.", "caveats": ["Our PAW files hold the 4f electrons of Sm in the core, as those of a trivalent ion, so its 4f moments and levels are left out unless a method treats that shell by name."]}, "values": {"band_gap_in_TASK_in_eV": 5.24, "excess_of_the_least_direct_gap_over_the_band_gap_in_TASK_in_eV": 0.12}, "structure": {"cell": {"a": 14.233, "b": 3.614, "c": 8.856, "beta": 99.92}, "sites": [["Sm", "4i", 0.1348, 0, 0.4879], ["Sm", "4i", 0.1904, 0, 0.1377], ["Sm", "4i", 0.4663, 0, 0.188], ["O", "2a", 0, 0, 0], ["O", "4i", 0.027, 0, 0.6558], ["O", "4i", 0.2963, 0, 0.3744], ["O", "4i", 0.3248, 0, 0.0279], ["O", "4i", 0.3712, 0, 0.7155]], "relaxed_in": "r²SCAN", "starting_structure": "a measured one from the Crystallography Open Database"}, "notes_on_the_results": {"notes": ["Band gap in TASK, by VASP, on the structure that r²SCAN gave: 5.24 eV, indirect, from Γ to the zone-boundary point k = (1, 0, 0). The least direct gap is 5.37 eV, at the zone-boundary point k = (1, 0, 0). Here k is in the reciprocal axes of the conventional cell.", "Band gap in r²SCAN itself, by our DFT code in the ground state: 4.28 eV, indirect, from Γ to the zone-boundary point k = (1, 0, 0)."]}, "run_times": {"this_calculation": ["VASP, TASK ground state and band-edge search (15 atoms, 60 k-points): 5.1 min on 16 vCPUs (Intel Xeon)."]}}